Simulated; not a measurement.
{"formula": "LaIrAl6", "space_group": "P4/mmm", "property": "relaxed structure and formation energy", "method": {"name": "r²SCAN", "program": "dft", "known_error": "On alloys and other crystals with few anions or none in our tests, it missed measured formation enthalpies by 0.05 eV per atom and volumes by 1.5% on average. Its competing phases and elements may have used any of our builds. Put on one zero, their energies agreed within 0.13 meV per atom in nine of ten, but about one magnetic run in fifty ended in another state."}, "notes": ["A learned potential took the relaxation's first steps, and DFT finished it. No distortion of lower symmetry was looked for, except any that an order of spins or orbitals brings, so the crystal may be unstable against one.", "The values with spin–orbit coupling rest on a further run, with no atom moved. All the others leave it out.", "The hull is built from a list of measured and predicted phases of these elements, in the same method. Most of those were relaxed by a learned potential and then loosely by DFT, which in a few left the potential's cell as it was.", "In our tests the cohesive energies of 22 transition metals missed by 0.4 eV per atom on average, and a compound carries its elements' errors in proportion.", "The states at the Fermi level are averaged over about 0.1 eV.", "A label such as Al1 counts that element's sites, in the structure's order.", "The formation energy is relative to double hcp La, fcc Ir and fcc Al.", "Our list of phases has no other structure of this formula, so none was compared."], "structure": {"cell": {"a": 4.286, "c": 8.443}, "sites": [["La", "1a", 0, 0, 0], ["Ir", "1b", 0, 0, 0.5], ["Al", "2h", 0.5, 0.5, 0.1484], ["Al", "4i", 0, 0.5, 0.3392]], "relaxed_in": "r²SCAN", "before_relaxation": {"source": "a calculated one from the Open Quantum Materials Database", "space_group": "P4/mmm", "cell": {"a": 4.307, "c": 8.452}, "sites": [["La", "1a", 0, 0, 0], ["Ir", "1b", 0, 0, 0.5], ["Al", "2h", 0.5, 0.5, 0.1482], ["Al", "4i", 0, 0.5, 0.3376]]}}, "values": {"formation_energy_eV_per_atom": -0.603, "energy_above_hull_meV_per_atom": 15, "cohesive_energy_eV_per_atom": 4.68, "band_gap_eV": 0.0, "states_at_fermi_level_per_eV_per_atom": 0.31, "unenhanced_sommerfeld_coefficient_mJ_per_K2_per_mol_of_atoms": 0.73, "density_g_per_cm3": 5.28, "volume_Å3_per_atom": 19.39, "magnetic_order": "none", "formation_energy_with_spin_orbit_eV_per_atom": -0.598, "band_gap_with_spin_orbit_eV": 0.0, "states_at_fermi_level_with_spin_orbit_per_eV_per_atom": 0.31, "dimensions_of_bonding": 3, "is_polar": false, "nearest_neighbours_Å": {"Al–Al": 2.51, "Ir–Al": 2.54, "La–Al": 3.28}, "neighbours": {"La": "16 Al (8 at 3.28 and 8 at 3.58 Å)", "Ir": "8 Al at 2.54 Å [cube]", "Al1": "5 Al (1 at 2.51 and 4 at 2.68 Å) and 4 La at 3.28 Å", "Al2": "2 Ir at 2.54 Å, 7 Al (2 at 2.68, 1 at 2.72 and 4 at 3.03 Å) and 2 La at 3.58 Å"}, "lowest_mixture_of_other_formulas": [{"formula": "LaIr2Al10", "space_group": "Cmcm", "share_of_atoms": 0.65, "formation_energy_eV_per_atom": -0.619, "structure_is_by_analogy": true}, {"formula": "LaAl3", "space_group": "P6_3/mmc", "share_of_atoms": 0.233, "formation_energy_eV_per_atom": -0.481, "structure_is_from": "the Materials Project"}, {"formula": "La2Ir3Al9", "space_group": "Cmcm", "share_of_atoms": 0.117, "formation_energy_eV_per_atom": -0.887, "structure_is_from": "the Materials Project"}], "energy_above_that_mixture_meV_per_atom": 15}, "notes_on_the_results": {"notes": ["The relaxed crystal is itself among the listed phases, one from OQMD.", "No moments survive from a start with parallel spins."]}, "run_times": {"relaxation_and_ground_state": ["The learned potential PET-MAD, first guess at the structure, which DFT may not use (8 atoms): 18 s on 4 vCPUs (AMD EPYC).", "r²SCAN single point, 4 runs (8 atoms): from 5 s (192 k-points, light settings) to 12 s (512 k-points) on 4 vCPUs (AMD EPYC), summing to 36 s.", "r²SCAN relaxation (8 atoms, 216 k-points, 6 steps): 13 s on 4 vCPUs (AMD EPYC).", "r²SCAN relaxation (8 atoms, 512 k-points, 5 steps): 7 s on 16 vCPUs (AMD EPYC).", "r²SCAN single point with band energies (8 atoms, 294 k-points, bands at 148 k-points): 10 s on 4 vCPUs (AMD EPYC).", "r²SCAN single point with density of states (8 atoms, 128 k-points, 1,024-point k-mesh for the density of states): 13 s on 4 vCPUs (AMD EPYC).", "r²SCAN+SOC single point with density of states (8 atoms, 128 k-points, 1,024-point k-mesh for the density of states): 13 s on 16 vCPUs (AMD EPYC).", "Together these used 11 vCPU-minutes."]}}